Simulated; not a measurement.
{"formula": "Mg3FeO4", "space_group": "Fmmm", "property": "band gap", "method": {"name": "HSE06, without phonons or spin–orbit coupling", "program": "dft", "known_error": "In our tests on 44 magnetic insulators of 3d metals, HSE06 missed the measured gap, mostly an edge of absorption, by 0.7 eV on average, and was usually too wide."}, "notes": ["Whether the gap is direct is judged in the zone of the magnetic cell, which is twice as large as the crystal's primitive cell and folds its bands.", "Excitations within a partly filled d shell can absorb light far below this gap.", "The remaining notes are on the crystal's structure and ground state.", "r²SCAN+U can choose the wrong magnetic order, or give one to a crystal that really has none.", "With a U, an order of the d orbitals can distort a crystal far more than it really does."], "caution": "The crystal's structure or ground state is in some doubt; see the notes after the results.", "structure": {"cell": {"a": 5.96, "b": 6.007, "c": 8.554}, "sites": [["Mg", "4a", 0, 0, 0], ["Mg", "8f", 0.25, 0.25, 0.25], ["Fe", "4b", 0, 0, 0.5], ["O", "8e", 0.25, 0.25, 0], ["O", "8i", 0, 0, 0.2418]], "relaxed_in": "r²SCAN+U (U = 2.5 eV on Fe)", "starting_structure": "a calculated one from the Alexandria database"}, "values": {"band_gap_eV": 3.33, "gap_type": "direct", "least_direct_gap_eV": 3.33, "sizes_of_the_largest_moments_within_atomic_spheres_μB": {"Fe": 3.44}}, "ground_state": {"method": "r²SCAN+U", "program": "dft", "energy_above_hull_meV_per_atom": 14, "band_gap_eV": 2.92, "magnetic_order": "antiferromagnetic"}, "notes_on_the_results": {"notes": ["The remaining notes are on the crystal's structure and ground state.", "The crystal's structure is within 0.1 Å of space group I4/mmm.", "The crystal's relaxation began in space group I4/mmm with 8 atoms in the primitive cell, and didn't keep that symmetry.", "The lowest calculated mixture of competing phases rests on the fitted energy of Fe, with which that metal's compounds are usually off by 0.1 eV for each of its atoms, and seldom by over 0.3. Alloys and other metal-rich compounds of Fe are left out in r²SCAN+U, and one of them might lower the mixture."]}, "run_times": {"this_property": ["HSE06 single point with band energies, 2 runs (16 atoms, 48 k-points, bands at 3 k-points, spin-polarised): 21 to 52 s each on 16 vCPUs.", "PBEsol+U single point, 2 runs (16 atoms, 3×3×3 k-mesh, spin-polarised): 7 s each on 4 vCPUs (Intel Xeon).", "PBEsol+U search for the lowest filling of the orbitals (16 atoms, 3×3×3 k-mesh, spin-polarised, light settings): 28 s on 4 vCPUs (Intel Xeon).", "Together these used 22 vCPU-minutes."]}}